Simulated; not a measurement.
{"formula": "YCo2In", "space_group": "Pmma", "property": "surface energy and work function", "of": {"face": "(0 0 1)", "termination": "In, with Y at 0.43 Å beneath it as cut"}, "method": {"name": "r²SCAN on a slab", "program": "dft", "known_error": "In our r²SCAN tests on four faces of Fe and Ni, work functions were 0.25 to 1.0 eV too low, and Fe's mean surface energy matched measurement; other magnets' are untested."}, "notes": ["The slab was started in the crystal's magnetic order, and no other was tried at the face.", "The surface stress is rough: in our test on one face of a metal, it went from 0.8 to 1.9 N/m with the mesh and the thickness.", "The moments are sizes, for each element's outermost atoms, however deep those lie. Each is within a sphere whose radius is about 0.4 of its atom's shortest bond, so a change in that bond at the face changes the value by that alone.", "The cut breaks 20.1 Y–In (3.29 Å) and 10.0 In–In (3.31 Å) bonds per nm², for the two new faces together.", "The slab is bare and stoichiometric. A learned potential (PET-OMat) chose its cut and starting positions, from which r²SCAN relaxed it. A reconstruction may have been missed, and no other thickness was tried.", "The remaining notes are on the crystal's structure and ground state.", "r²SCAN puts the magnetic metals Cr, Fe and Co too low in energy beside many of their compounds, so one that has been made can seem unstable, most of all where that element is among its competing phases.", "r²SCAN can give a metal moments that are too large, or that the real one lacks, and can choose the wrong order."], "caution": "The crystal's structure or ground state is in some doubt; see the notes after the results.", "values": {"surface_energy_J_per_m2": 0.9, "work_function_eV": 3.98, "tensile_surface_stress_averaged_over_directions_N_per_m": 0.7, "outer_atoms_move_out_from_slab_middle_A": {"In": -0.06}, "moment_within_spheres_of_topmost_atoms_μB": {"Co": 1.8}, "their_moment_within_spheres_in_the_crystal_μB": {"Co": 1.74}}, "structure": {"cell": {"a": 4.982, "b": 4, "c": 7.289}, "sites": [["Y", "2e", 0.25, 0, 0.2917], ["Co", "2b", 0, 0.5, 0], ["Co", "2e", 0.25, 0, 0.9179], ["In", "2f", 0.25, 0.5, 0.6494]], "relaxed_in": "r²SCAN", "starting_structure": "a calculated one from the Materials Project", "slab": {"atoms": 16, "thickness_A": 14.6, "surface_cell": {"a": 4.0, "b": 4.98, "gamma": 90.0}}}, "ground_state": {"method": "r²SCAN", "program": "dft", "energy_above_hull_meV_per_atom": 23, "magnetic_order": "antiferromagnetic", "kind_of_order_is_decided_in_this_method": false}, "notes_on_the_results": {"notes": ["The remaining notes are on the crystal's structure and ground state.", "The magnetic order is undecided, since the lowest states are too close to rank with confidence."]}, "run_times": {"this_property": ["The learned potential PET-OMat, first guess at the structure, which DFT may not use (16 atoms): 7 s on 4 vCPUs (Intel Xeon).", "The learned potential PET-OMat, screening and relaxations of candidate slabs, 3 runs (at most 96 atoms): from 45 s (1 face) to 4.0 min (13 faces) on 16 vCPUs, summing to 6.7 min.", "r²SCAN relaxation in a fixed cell, 3 runs (spin-polarised, cell with vacuum): from 47 s (16 atoms, 80 k-points, 4 steps) to 4.4 min (48 atoms, 30 k-points, 7 steps) on 16 vCPUs (AMD EPYC), summing to 9.0 min.", "r²SCAN relaxation in a fixed cell (48 atoms, 30 k-points, spin-polarised, cell with vacuum, 9 steps): 18 s on one H100 GPU.", "r²SCAN single point, 5 runs (spin-polarised): from 54 s (16 atoms, 154 k-points, cell with vacuum) to 5.5 min (48 atoms, 56 k-points, cell with vacuum) on 16 vCPUs (AMD EPYC), summing to 16 min.", "r²SCAN single point (16 atoms, 770 k-points, spin-polarised): 4 s on one H100 GPU.", "r²SCAN single point (16 atoms, 896 k-points, spin-polarised): 1.9 min on 4 vCPUs (Intel Xeon 6975P-C).", "Together these used 8.6 vCPU-hours and 23 s of an H100.", "These runs were for 4 cuts of its faces together."]}}